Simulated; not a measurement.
{"formula": "SrBi2Ta2O9", "space_group": "I4/mmm", "property": "barrier to an ion's migration", "of": {"ion": "Sr", "charge": 2, "mechanism": "interstitial", "path": "the easiest"}, "method": {"name": "a search for hops in the learned potential PET-MAD, which gave no path to be calculated in r²SCAN", "program": "UPET 0.3.1 and ASE 3.30", "known_error": "For insulators' own interstitials we have compared only four barriers with measurements, and plain r²SCAN was 0.2 to 0.4 eV too low for F in three fluorites, and 0.06 for Ag in AgBr."}, "notes": ["Within one search, any second potential only recalculates the energies, with no atom moved, and its figures aren't given here.", "The values leave out spin–orbit coupling.", "The remaining notes are on the crystal's structure and ground state.", "A real form can lie above another if it is made at high pressure or temperature. DFT can also misrank two forms, as r²SCAN puts rutile above anatase, and hcp Co above bcc.", "With spin–orbit coupling a gap in r²SCAN is usually too narrow, so it needn't be nearer the real one than the gap without."], "values": {"barrier_eV": null}, "structure": {"cell": {"a": 3.905, "c": 24.673}, "sites": [["Sr", "2a", 0, 0, 0], ["Bi", "4e", 0, 0, 0.2005], ["Ta", "4e", 0, 0, 0.4138], ["O", "2b", 0, 0, 0.5], ["O", "4d", 0, 0.5, 0.25], ["O", "4e", 0, 0, 0.3377], ["O", "8g", 0, 0.5, 0.0774]], "relaxed_in": "r²SCAN", "starting_structure": "a calculated one from the Materials Project"}, "ground_state": {"method": "r²SCAN", "program": "dft", "energy_above_hull_meV_per_atom": 21, "magnetic_order": "none"}, "notes_on_the_results": {"notes": ["No barrier is given, since the perfect crystal is unstable in the learned potential PET-MAD: relaxed from small random shifts, its atoms end up to 0.4 Å from their sites, and its energy falls by 12 meV per atom, which is too far for the search to follow hops between those sites. That rests on structures that the potential relaxed and DFT didn't.", "The remaining notes are on the crystal's structure and ground state.", "The crystal lies 21 meV per atom above another structure of this formula, a measured one (COD 1525918) in space group Cmc2_1.", "Without spin–orbit coupling, a wide gap in r²SCAN of an oxide of Bi is typically within about 10% of the measured edge of absorption."]}, "run_times": {"this_property": ["The learned potential PET-MAD, relaxations and nudged elastic bands for an interstitial's hops, unfinished (127 atoms): 51 s on 16 vCPUs (AMD EPYC)."]}}